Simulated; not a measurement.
{"material": "amorphous Ti₀.₇Al₀.₃O₁.₈₅ on 4H-SiC", "family": "amorphous insulators on GaN and silicon carbide", "design": {"channel": "4H-SiC", "host": "Ti", "guest": "Al", "share": 0.3, "nitrogen": 0}, "what": "one cell of amorphous Ti₀.₇Al₀.₃O₁.₈₅", "formula": "Al12Ti28O74", "method": "Quenched from the melt with the learned potential PET-MAD, which also gave the vibrations, and relaxed with its cell in r²SCAN (our DFT code). The gap with vibrations is from one snapshot, so its difference from the gap at rest is noisy. A gap is at Γ. It passes over one filled level for every 20 anions, and up to as many empty ones that are spread over fewer than ten atoms. The number of empty levels that are passed over is 0 in r²SCAN, 0 in HSE06, and in dielectric-dependent PBE0 0 at rest and 1 in the snapshot. So those four gaps may not all end on the same level. With no empty level passed over in each, and the same filled ones, the gaps would be 3.36, 4.55, 5.43 and 5.03 eV. Our DFT code is version 0.2.0, and VASP is version 6.6.1, in our patched build r10. PET-MAD gives forces in two ways, as the gradient of its energy and by a quicker direct prediction, which needn't agree with it. This cell was quenched with the gradient, and the glasses in the method's own check against measurements with the direct forces. The optical permittivity is from r²SCAN in VASP.", "check_against_measurements": {"summary": "Barriers for holes were compared with 18 photoemission values from three groups, mostly of simple oxides on GaN. A change of insulator within one group's values was 0.63 eV off, against 1.03 eV for predicting no change, but among the metal oxides alone it was hardly better than predicting no change. Barriers for electrons failed the same check (1.6 eV off, no better than no change), and oxynitrides, the interface's own dipole and the other properties are unchecked.", "properties": {"barrier for holes": {"bar": "missed, with an error in a change of 0.63 eV, where 0.5 was allowed and predicting no change gives 1.03", "least_change_taken_as_resolved": "0.65 eV"}}, "failed": {"barrier for electrons": "an error in a change of 1.63 eV, against a bar of 0.50 and 1.60 for predicting no change"}}, "known_limit": "Against 12 measured cases on GaN and SiC, ten of this method's conduction edges were within about 0.8 eV, as often high as low. MgO's was about 3 eV too low, and that of an oxide of Al and Ti 1.5 eV too high. So a change in the barrier for electrons between insulators was no better than predicting none.", "caveats": ["By our own rule, a cell is partly crystallised if its cations' strongest Bragg peak is over half a perfect crystal's. Glassy ones have 0.15 to 0.4 of it, and some lie between.", "The hybrid's gaps of these glasses can miss those of real films by about 2 eV either way. Silica's is 9.9 eV against a measured 8.9 (Afanas'ev and Stesmans, 2000), and MgO's barriers on GaN are 2.3 eV for holes and 0.1 for electrons, against a measured 1.2 and 2.8 (Supardan and colleagues, 2019)."], "quench_ps": 14.1, "partly_crystallised": false, "density_g_cm3": 3.069, "optical_permittivity_zz": 3.829, "gap_ev": {"r2scan": 3.356, "hse06": 4.547, "dielectric_dependent_pbe0": 5.429, "dielectric_dependent_pbe0_with_vibrations": 5.105}, "cations": {"Al": {"anions_around": 4.5, "median_bond_angstrom": 1.804}, "Ti": {"anions_around": 5.071, "median_bond_angstrom": 1.904}}, "largest_force_left_ev_angstrom": 0.053, "structure_from_learned_potential": {"lattice_angstrom": [[11.622, 0.0, 0.0], [0.0, 11.622, 0.0], [0.0, 0.0, 11.622]], "sites_fractional": [["Al", 0.8722, 0.2439, 0.3156], ["O", 0.6714, 0.3761, 0.5556], ["O", 0.4282, 0.385, 0.5897], ["O", 0.7788, 0.8535, 0.7369], ["O", 0.9182, 0.9531, 0.5199], ["O", 0.122, 0.9267, 0.6237], ["Al", 0.8288, 0.9899, 0.8137], ["Al", 0.4774, 0.1538, 0.0182], ["O", 0.8132, 0.8116, 0.0888], ["Ti", 0.3312, 0.5515, 0.8503], ["O", 0.3244, 0.1351, 0.0118], ["O", 0.4413, 0.921, 0.6565], ["Ti", 0.0396, 0.1331, 0.1234], ["Ti", 0.6978, 0.7271, 0.7899], ["O", 0.8098, 0.6411, 0.9005], ["O", 0.5014, 0.1813, 0.1748], ["O", 0.2442, 0.0199, 0.8079], ["Ti", 0.9991, 0.033, 0.6515], ["O", 0.8702, 0.0928, 0.3191], ["O", 0.8776, 0.2872, 0.4603], ["Ti", 0.2687, 0.2961, 0.0232], ["Al", 0.2249, 0.664, 0.1023], ["O", 0.827, 0.5341, 0.4693], ["O", 0.839, 0.5295, 0.1284], ["Al", 0.2127, 0.1777, 0.479], ["Ti", 0.6093, 0.9069, 0.0124], ["O", 0.6251, 0.4051, 0.094], ["O", 0.0208, 0.6452, 0.039], ["O", 0.8174, 0.0656, 0.6722], ["O", 0.9773, 0.4663, 0.6066], ["O", 0.2813, 0.7996, 0.5909], ["O", 0.7462, 0.3194, 0.2591], ["O", 0.7326, 0.9787, 0.9278], ["O", 0.3699, 0.6287, 0.1546], ["Ti", 0.0899, 0.5044, 0.96], ["Ti", 0.0964, 0.5458, 0.6865], ["O", 0.534, 0.822, 0.1332], ["O", 0.2232, 0.4111, 0.923], ["O", 0.9973, 0.6835, 0.5034], ["Ti", 0.3357, 0.4902, 0.2337], ["Ti", 0.8247, 0.9534, 0.1662], ["O", 0.7629, 0.5795, 0.6917], ["Ti", 0.5418, 0.2912, 0.5424], ["O", 0.1705, 0.5636, 0.2023], ["O", 0.2498, 0.4966, 0.7173], ["O", 0.8209, 0.2744, 0.0477], ["Ti", 0.8656, 0.6682, 0.0472], ["Al", 0.7745, 0.393, 0.1247], ["O", 0.4289, 0.3046, 0.9842], ["O", 0.69, 0.0194, 0.1325], ["Al", 0.0068, 0.5344, 0.4724], ["Ti", 0.1289, 0.7815, 0.5624], ["Ti", 0.8272, 0.3931, 0.5532], ["Ti", 0.8238, 0.4894, 0.802], ["O", 0.1564, 0.553, 0.5303], ["Ti", 0.4047, 0.797, 0.2094], ["O", 0.7854, 0.7666, 0.489], ["O", 0.0775, 0.8511, 0.4053], ["Ti", 0.0146, 0.529, 0.2061], ["Ti", 0.5732, 0.3078, 0.2465], ["Al", 0.2013, 0.9449, 0.1725], ["O", 0.1399, 0.9864, 0.0437], ["Ti", 0.2792, 0.9682, 0.667], ["O", 0.2888, 0.0905, 0.5788], ["O", 0.2876, 0.1661, 0.3472], ["O", 0.8437, 0.1461, 0.8671], ["O", 0.6113, 0.7832, 0.8984], ["O", 0.8307, 0.3457, 0.7161], ["O", 0.0945, 0.0283, 0.246], ["O", 0.5037, 0.0058, 0.9827], ["O", 0.2747, 0.3616, 0.1614], ["O", 0.4076, 0.6235, 0.5721], ["O", 0.0761, 0.1083, 0.471], ["O", 0.9976, 0.4991, 0.8307], ["O", 0.0933, 0.6961, 0.7005], ["O", 0.034, 0.4262, 0.0741], ["Ti", 0.4113, 0.0948, 0.3001], ["O", 0.9544, 0.671, 0.2634], ["O", 0.4798, 0.4294, 0.246], ["Ti", 0.4314, 0.7464, 0.6614], ["Ti", 0.2923, 0.4525, 0.546], ["O", 0.0128, 0.1814, 0.689], ["O", 0.5337, 0.2519, 0.3856], ["O", 0.127, 0.2003, 0.0016], ["O", 0.6482, 0.9595, 0.5342], ["O", 0.3425, 0.5165, 0.3919], ["O", 0.4652, 0.022, 0.4179], ["O", 0.2248, 0.6176, 0.9583], ["O", 0.2349, 0.7998, 0.1569], ["O", 0.4676, 0.4956, 0.8906], ["O", 0.5993, 0.6002, 0.4369], ["O", 0.4279, 0.7488, 0.3507], ["Al", 0.8714, 0.2034, 0.7326], ["Ti", 0.9939, 0.0134, 0.3801], ["O", 0.3787, 0.6926, 0.7943], ["O", 0.6006, 0.7204, 0.6596], ["O", 0.5389, 0.158, 0.6151], ["O", 0.9909, 0.2439, 0.2159], ["Ti", 0.759, 0.1433, 0.9988], ["O", 0.218, 0.3258, 0.5134], ["Ti", 0.5696, 0.3819, 0.9518], ["Al", 0.2067, 0.0702, 0.9427], ["Ti", 0.7768, 0.9093, 0.5797], ["Al", 0.4513, 0.6228, 0.4287], ["O", 0.0106, 0.46, 0.3404], ["O", 0.6151, 0.2102, 0.9597], ["O", 0.9758, 0.966, 0.7879], ["O", 0.9068, 0.0573, 0.0785], ["Al", 0.5126, 0.0198, 0.5611], ["O", 0.878, 0.8894, 0.3003], ["O", 0.7045, 0.4338, 0.8802], ["Ti", 0.9394, 0.7679, 0.3811], ["Ti", 0.7135, 0.6311, 0.5298], ["O", 0.3472, 0.9654, 0.2204]]}, "structure_after_r2scan": {"lattice_angstrom": [[11.629, -0.272, 0.331], [-0.272, 11.212, -0.344], [0.331, -0.344, 11.844]], "sites_fractional": [["Al", 0.84, 0.2437, 0.3197], ["O", 0.6714, 0.4378, 0.5739], ["O", 0.4206, 0.4213, 0.5793], ["O", 0.7552, 0.8603, 0.7046], ["O", 0.9175, 0.9637, 0.4719], ["O", 0.139, 0.9513, 0.5743], ["Al", 0.8431, 0.9714, 0.7845], ["Al", 0.494, 0.1343, 0.0152], ["O", 0.8476, 0.7774, 0.086], ["Ti", 0.3378, 0.5609, 0.8553], ["O", 0.3356, 0.111, 0.0134], ["O", 0.4248, 0.9467, 0.6349], ["Ti", 0.0131, 0.1868, 0.1007], ["Ti", 0.6987, 0.722, 0.7726], ["O", 0.8371, 0.5033, 0.0027], ["O", 0.4963, 0.174, 0.1741], ["O", 0.2346, 0.0335, 0.8081], ["Ti", 0.0098, 0.0456, 0.5903], ["O", 0.8638, 0.0898, 0.294], ["O", 0.8384, 0.2847, 0.4648], ["Ti", 0.2869, 0.2726, 0.0069], ["Al", 0.1988, 0.6434, 0.1168], ["O", 0.8418, 0.549, 0.4907], ["O", 0.8773, 0.4836, 0.1983], ["Al", 0.2166, 0.2115, 0.4848], ["Ti", 0.6057, 0.8838, 0.0007], ["O", 0.6429, 0.4027, 0.0926], ["O", 0.0486, 0.6118, 0.0625], ["O", 0.8358, 0.0651, 0.6532], ["O", 0.9738, 0.4815, 0.6185], ["O", 0.2383, 0.8173, 0.6789], ["O", 0.7361, 0.3008, 0.2402], ["O", 0.7597, 0.9452, 0.9121], ["O", 0.3565, 0.6249, 0.1577], ["Ti", 0.1064, 0.4647, 0.9637], ["Ti", 0.0887, 0.5461, 0.7103], ["O", 0.5073, 0.8254, 0.1167], ["O", 0.2387, 0.3864, 0.9105], ["O", 0.0029, 0.7393, 0.507], ["Ti", 0.3321, 0.4872, 0.2318], ["Ti", 0.8301, 0.9275, 0.1598], ["O", 0.8081, 0.6092, 0.7879], ["Ti", 0.5426, 0.3343, 0.5375], ["O", 0.1697, 0.5221, 0.2072], ["O", 0.2475, 0.5167, 0.7251], ["O", 0.8641, 0.25, 0.0528], ["Ti", 0.9034, 0.6337, 0.117], ["Al", 0.793, 0.3809, 0.1096], ["O", 0.4561, 0.2781, 0.9604], ["O", 0.7002, 0.9837, 0.1126], ["Al", 0.0046, 0.5767, 0.4993], ["Ti", 0.0763, 0.8006, 0.6391], ["Ti", 0.8274, 0.4026, 0.5698], ["Ti", 0.8295, 0.4713, 0.8477], ["O", 0.1496, 0.5991, 0.5635], ["Ti", 0.3817, 0.8, 0.2091], ["O", 0.7767, 0.7667, 0.4863], ["O", 0.0415, 0.9041, 0.2892], ["Ti", 0.0245, 0.4453, 0.2404], ["Ti", 0.5723, 0.3152, 0.2348], ["Al", 0.166, 0.9302, 0.1777], ["O", 0.156, 0.9235, 0.0328], ["Ti", 0.2691, 0.006, 0.6631], ["O", 0.2847, 0.1387, 0.5879], ["O", 0.2943, 0.1992, 0.3545], ["O", 0.872, 0.1221, 0.8541], ["O", 0.6131, 0.7496, 0.8973], ["O", 0.8356, 0.3386, 0.7196], ["O", 0.1012, 0.0927, 0.205], ["O", 0.5156, 0.9862, 0.9544], ["O", 0.2922, 0.3433, 0.1404], ["O", 0.3947, 0.6699, 0.5605], ["O", 0.0804, 0.1337, 0.4583], ["O", 0.0133, 0.4641, 0.8419], ["O", 0.0485, 0.6943, 0.7519], ["O", 0.0566, 0.3674, 0.0698], ["Ti", 0.3946, 0.0993, 0.2928], ["O", 0.9467, 0.682, 0.2662], ["O", 0.4774, 0.4371, 0.2303], ["Ti", 0.3853, 0.78, 0.6735], ["Ti", 0.2852, 0.4924, 0.548], ["O", 0.0292, 0.1798, 0.6755], ["O", 0.5483, 0.2953, 0.385], ["O", 0.1356, 0.1719, 0.994], ["O", 0.642, 0.9752, 0.5244], ["O", 0.3359, 0.5329, 0.3902], ["O", 0.461, 0.042, 0.4053], ["O", 0.2318, 0.6021, 0.9685], ["O", 0.2135, 0.7806, 0.1865], ["O", 0.4646, 0.5127, 0.9186], ["O", 0.5884, 0.6012, 0.4153], ["O", 0.4262, 0.7708, 0.3433], ["Al", 0.8891, 0.1994, 0.7314], ["Ti", 0.0095, 0.0621, 0.3327], ["O", 0.3929, 0.7034, 0.8028], ["O", 0.6207, 0.6676, 0.6517], ["O", 0.5381, 0.1929, 0.5966], ["O", 0.9803, 0.2806, 0.2524], ["Ti", 0.7811, 0.1038, 0.9939], ["O", 0.2006, 0.3631, 0.5216], ["Ti", 0.563, 0.4045, 0.9619], ["Al", 0.2123, 0.035, 0.9555], ["Ti", 0.7711, 0.9226, 0.555], ["Al", 0.4468, 0.6475, 0.4183], ["O", 0.0323, 0.4788, 0.3836], ["O", 0.6489, 0.173, 0.9889], ["O", 0.9766, 0.916, 0.71], ["O", 0.922, 0.0429, 0.0749], ["Al", 0.5105, 0.0458, 0.5415], ["O", 0.8048, 0.8623, 0.2966], ["O", 0.6803, 0.4099, 0.8601], ["Ti", 0.9187, 0.8015, 0.3695], ["Ti", 0.6951, 0.6172, 0.5152], ["O", 0.3147, 0.9674, 0.2282]]}, "run_times": ["r²SCAN and HSE06 on the channel's crystal in our DFT code (8 atoms): 8 s on 16 vCPUs (Intel Xeon).", "melt and quench of the insulator on the channel with PET-MAD, 10 runs (277 atoms): 610 to 2,053 s each on 16 vCPUs (AMD EPYC, Intel Xeon).", "r²SCAN relaxation of the stack in our DFT code, 10 runs (373 atoms): 211 to 459 s each on 16 vCPUs (AMD EPYC, Intel Xeon).", "melt, quench and vibrations of the glass with PET-MAD, on its energy's gradient, 6 runs (114 atoms): 4,438 to 4,756 s each on 4 vCPUs (AMD EPYC).", "r²SCAN relaxation of the glass in our DFT code, 6 runs (114 atoms): 216 to 550 s each on 16 vCPUs (AMD EPYC, Intel Xeon).", "levels of the glass in our DFT code, once with HSE06 and twice with dielectric-dependent PBE0, 6 runs (114 atoms): 362 to 529 s each on 16 vCPUs (AMD EPYC, Intel Xeon)."]}